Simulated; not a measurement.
{"formula": "Ba3CePu2O9", "space_group": "P-3m1", "property": "magnetic ground state among collinear orders", "method": {"name": "r²SCAN+U (U = 1 eV on Ce and 1 eV on Pu)", "program": "dft", "known_error": "Our tests don't give its error for the magnetic order of a compound of Np or Pu, and it can choose the wrong order, or give one to a crystal that really has none."}, "notes": ["The moments are spins alone, and a site's is that within a sphere whose radius is about 0.4 of its atom's shortest bond.", "The values with spin–orbit coupling rest on a further run, with no atom moved and the spins started along c. All the others leave it out. A small change in an actinide's spin doesn't show that the coupling matters little.", "The moments on plutonium are the spins alone, without the orbital moment, which opposes the spin and is usually as large or larger. The real moments on plutonium, and their order, may be quite different, or they may vanish.", "In our tests on UO₂, CeO₂ and CeF₃, the gap in r²SCAN+U was about 1 to 3 eV too narrow (against the measured gaps in Chen and Kaltsoyannis, J. Phys. Chem. C 126, 11426, 2022; Lukens et al., Chemical Science, 2023; and Itoh et al., Journal of Luminescence, 2009).", "With spin–orbit coupling a gap in r²SCAN+U is usually too narrow, so it needn't be nearer the real one than the gap without."], "caution": "Some of these results are doubtful; see the notes after them.", "structure": {"cell": {"a": 6.246, "c": 7.699}, "sites": [["Ba", "1a", 0, 0, 0], ["Ba", "2d", "1/3", "2/3", 0.3392], ["Ce", "1b", 0, 0, 0.5], ["Pu", "2d", "1/3", "2/3", 0.8347], ["O", "3e", 0.5, 0, 0], ["O", "6i", 0.1688, 0.8312, 0.6649]], "relaxed_in": "r²SCAN+U (U = 1 eV on Ce and 1 eV on Pu)", "starting_structure": "a calculated one from the Alexandria database"}, "values": {"magnetic_order": "antiferromagnetic", "kind_of_order_is_decided_in_this_method": true, "net_moment_μB_per_formula_unit": 0.0, "site_moments_μB": {"Pu": [3.54, -3.54]}, "with_spin_orbit": {"sizes_of_spin_moments_μB": {"Pu": 3.35}}, "without_it_on_the_same_k_points": {"sizes_of_spin_moments_μB": {"Pu": 3.54}}, "list_of_orders": [{"order": "the ground state's order (spins opposed in all of the Pu–Pu pairs at 4.41 Å and none at 6.29 Å)", "energy_meV_per_magnetic_atom": -3.4}, {"order": "spins opposed in all of the Pu–Pu pairs at 4.41 Å and all at 6.29 Å", "energy_meV_per_magnetic_atom": -3.2}, {"order": "spins opposed in 2/3 of the Pu–Pu pairs at 4.41 Å and 1/3 at 6.29 Å", "energy_meV_per_magnetic_atom": -2.8}, {"order": "spins opposed in 2/3 of the Pu–Pu pairs at 4.41 Å and 2/3 at 6.29 Å", "energy_meV_per_magnetic_atom": -2.7}, {"order": "parallel spins", "energy_meV_per_magnetic_atom": 0}]}, "ground_state": {"method": "r²SCAN+U", "program": "dft", "energy_above_hull_meV_per_atom": 43}, "notes_on_the_results": {"notes": ["By their coarse meshes of k-points, the list's energies can be several meV off.", "Spins are opposed in all of the Pu–Pu pairs at 4.41 Å and in none at 6.25 Å. The spins form (001) layers 2.5 to 5.2 Å apart, two up and two down. The pairs that O bridges at over 140° are Pu–O–Pu at 4.41 Å (180°), all opposed.", "This is the lowest state found from eight collinear starts. The list's distances and energies, per Pu, are from rougher runs with fewer k-points, on the structure relaxed from parallel spins. With the full k-points, and relaxed only where that promised a gain, this state lies 3.4 meV per Pu below parallel spins. Relaxing this order promised next to no gain, so its structure is the one to which the parallel start relaxed. The list leaves out further states, from −1.8 up.", "The electrons with a U may settle in several states, and this is the lowest that a search found in this cell. A run that starts from free atoms' orbitals, with high parallel spins, ends instead in another insulating state. That lies 5 meV per atom above the lowest state that a search of the orbitals finds, with both on a starting guess that a learned potential had relaxed and DFT hadn't."]}}